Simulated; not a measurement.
{"stack_from_the_bottom_up": "MoSi2(110) | about 7.5 Cl atoms per nm² | MoSi2(110)", "subject": "The electrical resistance and the adhesion of a join that holds foreign atoms, such as an etch, a precursor or the air leaves, as at the floor of a via in a chip's wiring.", "series": ["Conductors on both sides of about 7.5 Cl atoms per nm² (what changes is the conductor)", "Cl between two crystals of MoSi2(110) (what changes is its amount)", "About 7.5 foreign atoms per nm² between two crystals of MoSi2(110) (what changes is their element)"], "method": {"structure": "Plane-wave PAW r²SCAN in our DFT code, at 0 K, with a smooth cutoff centred on 450 eV and no spin–orbit coupling. The slab has 125 atoms and 71 Å², with vacuum beyond it and a dipole correction. Its crystals share one plane lattice, at which each bulk was relaxed along the normal. Each lead's outer planes keep that bulk's spacing, and the upper ones move as one block. The rest was relaxed with 12 k-points in the plane and 0.2 eV of Gaussian smearing, without spin.", "search": "The learned potentials PET-MAD-XS and PET-MAD proposed forms, in 720 relaxations and short anneals. Those varied each crystal's translation and twin, the foreign atoms' places, those of a compound's unlike atoms, and the number of each lead's atoms at its face (by whole formula units), which come from or go to its bulk. 4 of 4 independent searches ended within 0.01 J/m² of PET-MAD's lowest. r²SCAN relaxed 14 forms, and the lowest that kept both leads' crystals whole is given, whose start PET-MAD had put 0.04 J/m² over its own. The faces, their orientation and the repeat were chosen, and the foreign atoms were kept at the join and from forming a gas's molecules, so their loss wasn't tried.", "resistance": "Landauer transmission at zero bias between two semi-infinite perfect crystals, from plane-wave PAW DFT in our DFT code, in r²SCAN, PBEsol and LAK (the meta-GGA of Lebeda, Aschebrock and Kümmel), all on one structure. The junction's potential comes from a slab of 245 atoms, with about 15 Å or more of each crystal, k-points that span 38 Å or more, a Gaussian smearing of 0.1 eV and no search for lower electronic states. Each crystal's potential comes from a bulk run of its own. The plane waves fade out smoothly around 450 eV in r²SCAN, 390 eV in PBEsol and 570 eV in LAK. The conductance per area, G, is averaged over the electrons' energies at 300 K, with the atoms at rest, and is summed over 1,061 inequivalent k-points in r²SCAN, which the program refined. With G₁ and G₂ the perfect crystals' ballistic conductances, the specific resistance is 1/G − (1/G₁ + 1/G₂)/2, a formula that takes the arriving electrons' directions to be randomised. 1 fΩ m² is 10⁻¹⁵ Ω m².", "adhesion": "The work of separation is the least that was found for a cut at the join, with the foreign atoms free to take any place on either face, so a fast crack may need more. The leads' atoms only relax after each such move, though that can rebuild a face. None comes from or goes to the bulk on parting, so the faces keep any vacancies of the join. The potentials relaxed 698 partings, and r²SCAN their best 6. Those came from two independent searches, whose works agreed within 0.01 J/m². They tried other places for the foreign atoms only in cuts that ran among them or within about a plane of the nearest, though then from any depth, and only relaxed the other cuts. Each half keeps the stack's plane lattice, and was shaken and relaxed by r²SCAN, with no other search for reconstructions. The energies are single points with 28 k-points and 0.15 eV of smearing, extrapolated to none, each with a search for lower electronic states, which tries other magnetic orders in r²SCAN only. PBEsol and RPBE use r²SCAN's structures, scaled evenly to their own mean volume of the two leads."}, "checks_and_errors": {"resistance": "This method missed its lab check. On sharp joins of 27 pairs of elemental metals, the main method differed from the resistances measured in cold, mostly sputtered multilayers by a factor of 1.8 on average, with 16 too high, and several off by over threefold. A magnet counted by a quarter of the sum of its two spins' resistances. Without the 4 pairs that mix most in those samples the mean factor was 1.6. Where two pairs' measurements differ by over 75%, it ordered them rightly 83% of the time. Through a layer of h-BN it was many orders of magnitude under the one measurement, whose transferred sheet may not have been in clean contact. We found no usable measurement for a conducting liner, a residue or a compound's join. As a second code, SIESTA with TBtrans repeated 88 of our smaller junctions in PBEsol, on the same structures and by the same formula. Of those, 53 had a liner or residue, and 81 were drawn at random. It gave no result on 2 more. It hadn't finished 2 more. Our DFT code's whole resistance differed from SIESTA's by a median 1.9%, and by at most 17%.", "adhesion": "Works of adhesion missed our lab check, on 12 similar pairs, nearly all with Cu. Clean cells at 0 K differed from the measurements, most of which were made hot, by 99% of their size on average (10 too high).", "our_tests_of_these_stacks": "In 12 stacks, longer leads with refined k-points moved the resistance by under 4%, but by 9% through graphene. In eight, denser k-points moved the work by under 1%. The structure is far less sure. Nearly tied forms have differed twofold in resistance. In ten such joins a repeat of 1.6 to 2 times the area, with nearly the same amount, changed the resistance by a median 11% and by up to 33%. It changed the work by a median 11% and by up to 43%, except that the weakest join's doubled. Those changes include any misses of the searches. In 12 drawn at random, a search of twice the effort from another seed ended over 0.01 J/m² lower twice and higher twice, by up to 0.09 J/m² (about 4% of a typical work). ", "limits": "A join with foreign atoms is in the lowest form that was found with the conductors' faces free to rearrange, and not as a process would leave it. Leads of one conductor are aligned or twinned, so their clean join has no ordinary grain boundary and little or no resistance, whereas two conductors' has its own. The repeat is too small for wide islands. Semilocal functionals can make an oxide or a halide conduct too well."}, "layers_in_r²SCAN": {"lower MoSi2": {"crystal": "C11b", "surface_cells": 4, "principal_strains_in_the_plane_percent": [0.0, 0.0], "strain_along_the_normal_percent": 0.0}, "Cl": {"atoms": {"Cl": 5}, "atoms_per_nm2": 7.1, "range_of_their_heights_A": 0.0}, "upper MoSi2": {"crystal": "C11b", "surface_cells": 4, "principal_strains_in_the_plane_percent": [0.0, 0.0], "strain_along_the_normal_percent": 0.0, "least_angle_between_its_closest_rows_and_those_of_the_crystal_below_deg": 0}, "the_conductor's_atoms_at_the_join_beyond_two_perfect_faces": 0}, "resistance": {"by_method": {"r²SCAN": {"specific_resistance_fOhm_m2": 24.0, "conductance_per_fOhm_m2": 0.03048, "perfect_crystal's_ballistic_conductance_per_fOhm_m2": 0.113, "percent_of_channels_reflected": 73.0, "program's_estimate_of_the_k_sum's_error_in_the_conductance_percent": 1.0}, "PBEsol": {"specific_resistance_fOhm_m2": 17.2, "conductance_per_fOhm_m2": 0.03933, "perfect_crystal's_ballistic_conductance_per_fOhm_m2": 0.121, "percent_of_channels_reflected": 67.6, "program's_estimate_of_the_k_sum's_error_in_the_conductance_percent": 1.0}, "LAK": {"specific_resistance_fOhm_m2": 32.5, "conductance_per_fOhm_m2": 0.02375, "perfect_crystal's_ballistic_conductance_per_fOhm_m2": 0.104, "percent_of_channels_reflected": 77.2, "program's_estimate_of_the_k_sum's_error_in_the_conductance_percent": 0.9}}, "range_across_methods_as_percent_of_their_mean": 62.4, "what_it_adds_to_a_via_of_10_by_10_nm_in_r²SCAN_ohm": 240}, "adhesion": {"the weakest cut": {"work_of_separation_J_m2": {"r²SCAN": 0.55, "PBEsol": 0.62, "RPBE": 0.14}, "Cl_atoms_on_each_half": {"lower": 3, "upper": 2}, "outer_layers_of_each_relaxed_half_ending_at_its_face": {"lower": "8 Si + 4 Mo / 3 Cl", "upper": "8 Si + 4 Mo / 2 Cl"}, "work_functions_of_the_parted_faces_in_r²SCAN_eV": {"lower half": 6.22, "upper half": 5.63}}}, "other_low_forms": [{"r²SCAN_energy_over_the_given_form_J_m2": 0.031, "r²SCAN_specific_resistance_fOhm_m2": 30.5, "doubts": ["Some of these results are doubtful; see the notes after them."], "notes_on_the_results": {"doubts": ["In r²SCAN: a crystal has few channels. "]}}, {"r²SCAN_energy_over_the_given_form_J_m2": 0.032, "r²SCAN_specific_resistance_fOhm_m2": 35.7, "doubts": ["Some of these results are doubtful; see the notes after them."], "notes_on_the_results": {"doubts": ["In r²SCAN: a crystal has few channels. "]}}], "with_copper_for_comparison": {"Cu(111) | about 7.5 Cl atoms per nm² | Cu(111)": {"specific_resistance_fOhm_m2": {"r²SCAN": 3.69, "PBEsol": 2.92, "LAK": 4.34}, "work_of_separation_J_m2": {"r²SCAN": 0.26, "PBEsol": 0.26}}}, "bonds_and_charges_in_r²SCAN": {"Cl": {"its_atoms": {"Cl": {"atoms": 5, "mean_bader_charge_e": -0.68}}, "their_neighbours": {"Cl-Si": {"shortest_A": 2.33, "within_2.56_A": {"for_each_atom": 0.4, "mean_A": 2.33}}, "Cl-Cl": {"shortest_A": 3.06}, "Cl-Mo": {"shortest_A": 2.53, "within_2.96_A": {"for_each_atom": 1.6, "mean_A": 2.57}}}, "the_leads'_atoms_that_it_touches_beyond_that_range": {"Si": {"atoms": 2, "mean_bader_charge_e": 0.31}, "Mo": {"atoms": 8, "mean_bader_charge_e": 0.34}}}, "the leads' deeper relaxed planes": {"lower MoSi2": {"Si": {"atoms": 16, "mean_bader_charge_e": -0.08}, "Mo": {"atoms": 8, "mean_bader_charge_e": 0.15}}, "upper MoSi2": {"Mo": {"atoms": 8, "mean_bader_charge_e": 0.15}, "Si": {"atoms": 16, "mean_bader_charge_e": -0.08}}}, "net_bader_charge_e_per_nm2": {"Cl": -4.8}}, "notes": ["From the bottom up, the repeat's layers of atoms around the Cl are 8 Si + 4 Mo / 5 Cl / 8 Si + 4 Mo, with 2.5 and 2.5 Å between their mean heights. One plane there is crossed by no bond of under 3.0 Å between the leads' atoms.", "A small or negative work, as in RPBE, is unsure, since these methods have no long-range dispersion and only r²SCAN relaxed the gap.", "In r²SCAN, PBEsol and LAK: a crystal has few channels. "], "structure": {"about": "The relaxed slab. Its first 24 atoms and its next 24 are perfect crystal, which the lower and the upper lead continue.", "cell_A": [[9.0347, 0.0, 0.0], [4.4961, 7.8366, 0.0], [0.0, 0.0, 38.0]], "atoms_A": [["Si", 2.268, 1.314, 8.764], ["Si", 9.034, 5.232, 8.764], ["Si", 6.786, 1.314, 8.764], ["Si", 4.516, 5.232, 8.764], ["Si", 9.014, 2.604, 8.764], ["Si", 6.745, 6.523, 8.764], ["Si", 4.497, 2.604, 8.764], ["Si", 11.262, 6.523, 8.764], ["Mo", 0.0, 0.0, 8.764], ["Mo", 6.765, 3.918, 8.764], ["Mo", 4.517, 0.0, 8.764], ["Mo", 2.248, 3.918, 8.764], ["Si", 10.168, 3.273, 6.5], ["Si", 7.899, 7.191, 6.5], ["Si", 5.651, 3.273, 6.5], ["Si", 12.417, 7.191, 6.5], ["Si", 7.88, 4.564, 6.5], ["Si", 1.114, 0.645, 6.5], ["Si", 3.362, 4.564, 6.5], ["Si", 5.632, 0.645, 6.5], ["Mo", 7.9, 1.959, 6.5], ["Mo", 5.631, 5.877, 6.5], ["Mo", 3.383, 1.959, 6.5], ["Mo", 10.148, 5.877, 6.5], ["Mo", 6.766, 3.919, 27.33], ["Mo", 0.0, 0.0, 27.33], ["Mo", 2.248, 3.919, 27.33], ["Mo", 4.518, 0.0, 27.33], ["Si", 6.745, 6.523, 27.33], ["Si", 9.015, 2.605, 27.33], ["Si", 11.263, 6.523, 27.33], ["Si", 4.497, 2.605, 27.33], ["Si", 9.034, 5.232, 27.33], ["Si", 2.269, 1.314, 27.33], ["Si", 4.517, 5.232, 27.33], ["Si", 6.786, 1.314, 27.33], ["Mo", 7.9, 1.959, 29.594], ["Mo", 5.631, 5.878, 29.594], ["Mo", 3.383, 1.959, 29.594], ["Mo", 10.148, 5.878, 29.594], ["Si", 7.88, 4.564, 29.594], ["Si", 1.114, 0.646, 29.594], ["Si", 3.363, 4.564, 29.594], ["Si", 5.632, 0.646, 29.594], ["Si", 10.169, 3.273, 29.594], ["Si", 7.899, 7.192, 29.594], ["Si", 5.651, 3.273, 29.594], ["Si", 12.417, 7.192, 29.594], ["Si", 10.184, 3.269, 15.491], ["Si", 7.904, 7.207, 15.491], ["Si", 5.652, 3.273, 15.498], ["Si", 12.433, 7.201, 15.74], ["Si", 7.872, 4.56, 15.478], ["Si", 1.089, 0.631, 15.523], ["Si", 3.338, 4.588, 15.528], ["Si", 5.641, 0.612, 15.528], ["Mo", 7.899, 1.991, 15.516], ["Mo", 5.658, 5.861, 15.516], ["Mo", 3.384, 1.96, 15.52], ["Mo", 10.107, 5.854, 15.509], ["Si", 9.04, 5.236, 13.3], ["Si", 2.27, 1.315, 13.313], ["Si", 4.516, 5.239, 13.317], ["Si", 6.792, 1.31, 13.317], ["Si", 6.74, 6.519, 13.303], ["Si", 9.008, 2.602, 13.303], ["Si", 11.27, 6.527, 13.335], ["Si", 4.496, 2.604, 13.302], ["Mo", 6.762, 3.917, 13.256], ["Mo", 0.002, 0.001, 13.286], ["Mo", 2.253, 3.92, 13.272], ["Mo", 4.521, 0.004, 13.272], ["Si", 7.895, 7.19, 11.025], ["Si", 10.165, 3.27, 11.025], ["Si", 12.412, 7.188, 11.032], ["Si", 5.646, 3.27, 11.024], ["Si", 1.114, 0.645, 11.043], ["Si", 7.885, 4.567, 11.023], ["Si", 5.638, 0.648, 11.028], ["Si", 3.368, 4.568, 11.028], ["Mo", 5.63, 5.878, 11.018], ["Mo", 7.9, 1.958, 11.018], ["Mo", 10.151, 5.879, 11.023], ["Mo", 3.382, 1.959, 11.02], ["Mo", 7.899, 1.991, 20.577], ["Mo", 5.658, 5.861, 20.577], ["Mo", 3.384, 1.96, 20.573], ["Mo", 10.107, 5.854, 20.584], ["Si", 7.873, 4.56, 20.616], ["Si", 1.089, 0.631, 20.57], ["Si", 3.338, 4.588, 20.565], ["Si", 5.641, 0.613, 20.565], ["Si", 10.185, 3.27, 20.603], ["Si", 7.904, 7.207, 20.603], ["Si", 5.652, 3.274, 20.596], ["Si", 12.433, 7.201, 20.355], ["Mo", 0.002, 0.001, 22.808], ["Mo", 6.763, 3.917, 22.838], ["Mo", 4.521, 0.004, 22.822], ["Mo", 2.254, 3.92, 22.822], ["Si", 9.009, 2.602, 22.79], ["Si", 6.74, 6.519, 22.79], ["Si", 4.496, 2.604, 22.792], ["Si", 11.27, 6.528, 22.758], ["Si", 2.271, 1.315, 22.781], ["Si", 9.04, 5.236, 22.793], ["Si", 6.792, 1.31, 22.777], ["Si", 4.516, 5.24, 22.777], ["Mo", 5.63, 5.879, 25.075], ["Mo", 7.901, 1.959, 25.075], ["Mo", 10.151, 5.879, 25.071], ["Mo", 3.382, 1.959, 25.074], ["Si", 1.114, 0.646, 25.051], ["Si", 7.885, 4.567, 25.07], ["Si", 5.639, 0.648, 25.066], ["Si", 3.368, 4.569, 25.066], ["Si", 7.895, 7.19, 25.069], ["Si", 10.165, 3.27, 25.069], ["Si", 12.412, 7.189, 25.062], ["Si", 5.646, 3.27, 25.07], ["Cl", 9.49, 5.497, 18.047], ["Cl", 12.14, 7.032, 18.046], ["Cl", 8.028, 2.32, 18.047], ["Cl", 3.336, 1.932, 18.047], ["Cl", 6.006, 5.809, 18.047]]}, "run_times": ["r²SCAN relaxation of a bulk crystal, in our DFT code (3 atoms): 11 s on 16 vCPUs (AMD EPYC).", "r²SCAN relaxation of the bulk crystals on their common plane lattice, in our DFT code (3 atoms): 27 s on 16 vCPUs (AMD EPYC).", "search for the stack's forms with the learned potentials PET-MAD-XS and PET-MAD, 4 runs (125 atoms): 1,081 to 1,692 s each on 16 vCPUs (AMD EPYC).", "r²SCAN relaxation of the stack, in our DFT code, 14 runs (122 to 131 atoms): 15 to 33 s each on one H200.", "r²SCAN single point of a strained bulk crystal, in our DFT code (3 atoms): 40 s on 16 vCPUs (AMD EPYC).", "r²SCAN single point, in our DFT code, 5 runs (62 to 125 atoms): 25 to 42 s each on one H200.", "search for the weakest cut with the learned potentials PET-MAD-XS and PET-MAD, 2 runs (125 atoms): 271 to 432 s each on 16 vCPUs (AMD EPYC, Intel Xeon).", "r²SCAN relaxation of one of the parted halves, in our DFT code, 12 runs (61 to 64 atoms): 8 to 16 s each on one H200.", "PBEsol relaxation of a bulk crystal, in our DFT code (3 atoms): 13 s on 16 vCPUs (AMD EPYC).", "PBEsol single point, in our DFT code, 3 runs (62 to 125 atoms): 15 to 21 s each on one H200.", "RPBE relaxation of a bulk crystal, in our DFT code (3 atoms): 14 s on 16 vCPUs (AMD EPYC).", "RPBE single point, in our DFT code, 3 runs (62 to 125 atoms): 14 to 21 s each on one H200.", "r²SCAN transmission in our DFT code, 6 runs (245 atoms): 72 to 509 s each on one H200.", "PBEsol transmission in our DFT code, 2 runs (245 atoms): 76 to 372 s each on one H200.", "LAK transmission in our DFT code, 2 runs (245 atoms): 141 to 861 s each on one H200."]}